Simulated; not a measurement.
{"material": "Pnma NiSi(001) on Cmcm ZrSi₂(010)", "family": "joints between two conductors", "design": {"substrate": "ZrSi2", "film": "NiSi", "fit": 1}, "method": "One abrupt interface between two stoichiometric slabs in vacuum, at 0 K, with the film strained to the substrate. Indices are on the axes of each space group's standard setting. Each crystal was relaxed beforehand in r²SCAN+rVV10 in VASP. The learned potential PET-MAD ranked its faces and endings, and with D3 chose the arrangement, and but for magnetic metals and some other magnets set the film's thinning and inner displacements and each slab's far face, which DFT holds as they are. r²SCAN+rVV10 in our DFT code (PAW, 480 eV, dipole correction) relaxed up to 6 Å on each side of the interface, and the same atoms of each slab alone, for up to three pairs of endings. The values are those of the pair with the highest work of separation less the cost of its two cuts, which is the potential's less what the bare slabs gain in DFT.", "check_against_measurements": {"summary": "The works were compared with published values for 30 pairs. The 6 pairs of solid elements, whose values rest on estimated surface energies, were 0.27 J/m² off (root mean square), but the 24 of a metal on a carbide, nitride or boride, mostly measured as liquid drops and then raised by 28% (the median by which the solid metals' calculated surface energies exceed their liquids' measured surface tensions), were 1.3 J/m² too high on average, and their differences hardly beat predicting none (1.15 against 1.26 J/m²). The work functions of 41 faces, nearly all of elements, were 0.31 eV off, and 0.11 eV too low on average. Works between other compounds, and the distance, are unchecked. About a fifth of the library was added after this comparison: most of its magnets, ordered alloys and semimetals, every crystal of over 24 atoms, and those with Pr, Nd or a noble gas.", "properties": {"work of separation": {"bar": "missed, with an error in a change of 1.18 J/m², against a bar of 0.45 and 1.44 for predicting no change", "least_change_taken_as_resolved": "1.45 J/m²"}, "contact potential": {"bar": "missed, with an error in a change of 0.41 eV, against a bar of 0.30 and 0.82 for predicting no change", "least_change_taken_as_resolved": "0.45 eV"}}}, "warnings": ["Nothing tests how far the two crystals would react in time, or whether this interface could be grown. Other faces, endings or oxygen contents can give very different values."], "caution": "Some of these results are doubtful; see the notes after them.", "substrate": {"formula": "ZrSi2", "space_group": "Cmcm", "lattice_lengths_A": [3.682, 14.811, 3.664], "face": "(010)", "cells_in_the_ending": 1, "outer_planes_before_relaxing": "Zr, Si at 0.8 Å, Si at 2.3 Å", "on_the_relaxed_bare_face": "each element's outermost atom lies at a depth of 0.0 Å for Si and 0.7 Å for Zr", "bare_work_function_eV": 4.33}, "film": {"formula": "NiSi", "space_group": "Pnma", "lattice_lengths_A": [5.109, 3.329, 5.567], "face": "(001)", "cells_in_the_ending": 1, "outer_planes_before_relaxing": "Si, Ni at 0.6 Å, Ni at 1.3 Å, Si at 1.9 Å", "on_the_relaxed_bare_face": "each element's outermost atom lies at a depth of 0.0 Å for Si and 0.6 Å for Ni", "note": "The lattice lengths are the unstrained crystal's, and the bare levels the strained film's.", "bare_work_function_eV": 4.51}, "fit": "3 cells of NiSi(001) on 4 of ZrSi₂(010), with [100] along [101], in 54.0 Å² and 108 atoms; the film is strained by +4.1% and +1.6% in the plane and −4.0% along its normal", "values": {"work_of_separation_J_per_m2": 3.07, "shortest_distance_across_A": 2.35, "contact_potential_eV": 0.18}, "standard_errors": {"work_of_separation_J_per_m2": 0.15, "contact_potential_eV": 0.04}, "definitions": {"work_of_separation_J_per_m2": "The energy to part the interface into two relaxed slabs, with the film still strained.", "shortest_distance_across_A": "The shortest distance between an atom of the substrate and one of the film.", "contact_potential_eV": "The film's work function less the substrate's, on the bare faces that join.", "standard_errors": "Rough allowances for tied endings, a field in a slab, charge in r²SCAN's bands or a semimetal's gap on the k-mesh. They aren't statistical, and leave out the method's own error."}, "search": ["the learned potential PET-MAD, with D3's dispersion, relaxed 30 placings of 3 pairs of endings, and has a work of separation of 3.33 J/m² for this one", "ZrSi₂ ends, before relaxing and in one cell of its face, in Zr, Si at 0.8 Å, Si at 2.3 Å", "NiSi ends, before relaxing and in one cell of its face, in Si, Ni at 0.6 Å, Ni at 1.3 Å, Si at 1.9 Å"], "other_endings": ["in the same DFT with ZrSi₂ ending in Si₂, Zr at 2.1 Å, Si at 2.9 Å, which ranks 0.33 J/m² behind: contact potential −0.93 eV and work of separation 2.95 J/m², with a bare work function of 5.45 eV for ZrSi₂ and Ni–Si nearest across (its joined cell's furthest atom, of Si, moved 0.42 Å)", "in the same DFT with ZrSi₂ ending in Si, Zr at 0.8 Å, Si₂ at 2.9 Å, which ranks 0.39 J/m² behind: contact potential +0.26 eV and work of separation 2.77 J/m², with a bare work function of 4.25 eV for ZrSi₂ and Si–Si nearest across (its joined cell's furthest atom, of Si, moved 0.53 Å)", "another pair of endings ties with the first, in this ranking or in the potential's alone, so its values could have come first"], "bonding": "shortest distance across 2.35 Å (Si–Si, the film's atom first); contacts within 1.17 times their covalent radii and 0.7 Å of both atoms' shortest: Si–Si 1.9 per nm² at 2.35 Å, Si–Zr 16.7 per nm² at 2.60–3.21 Å, Ni–Zr 16.7 per nm² at 2.67–3.30 Å, Ni–Si 1.9 per nm² at 2.71 Å", "structure": {"cell_A": [[3.664, 3.682, 0.0], [-7.327, 7.364, 0.0], [0.0, 0.0, 40.32]], "symbols": "Si Si Zr Si Si Zr Si Si Zr Si Si Zr Si Si Zr Si Si Zr Si Si Zr Si Si Zr Si Si Zr Si Si Zr Si Si Zr Si Si Zr Si Si Zr Si Si Zr Si Si Zr Si Si Zr Si Ni Ni Si Si Ni Ni Si Si Ni Ni Si Si Ni Ni Si Si Ni Ni Si Si Ni Ni Si Si Ni Ni Si Si Ni Ni Si Si Ni Ni Si Si Ni Ni Si Si Ni Ni Si Si Ni Ni Si Si Ni Ni Si Si Ni Ni Si Si Ni Ni Si", "substrate_atoms": 48, "positions_from_the_learned_potential_A": [[-2.75, 5.52, 7.15], [-0.91, 3.68, 7.15], [-0.92, 5.52, 9.33], [-2.75, 3.68, 10.07], [-0.92, 7.36, 11.63], [-2.75, 5.52, 12.42], [-2.75, 7.36, 14.56], [-0.92, 5.52, 14.56], [-0.89, 3.69, 16.7], [-2.72, 5.53, 17.47], [-0.93, 5.5, 19.11], [-2.85, 7.26, 19.89], [-2.75, 9.2, 7.15], [-0.91, 7.36, 7.15], [-4.58, 5.52, 9.33], [-2.75, 7.36, 10.07], [-4.58, 7.36, 11.63], [-2.75, 9.21, 12.42], [-6.41, 7.36, 14.56], [-4.58, 5.52, 14.56], [-0.91, 7.34, 16.68], [-2.83, 9.15, 17.41], [-4.65, 5.45, 18.8], [-6.4, 7.31, 19.59], [0.91, 1.84, 7.15], [-4.58, 7.36, 7.15], [-4.58, 9.2, 9.33], [-6.41, 7.36, 10.07], [2.75, 3.68, 11.63], [0.92, 1.84, 12.42], [0.92, 3.68, 14.56], [-4.58, 9.21, 14.56], [-4.61, 7.34, 16.68], [0.93, 1.91, 17.54], [-4.58, 9.19, 19.09], [1.11, 3.84, 19.92], [0.91, 5.52, 7.15], [2.75, 3.68, 7.15], [-0.92, 1.84, 9.33], [0.91, 3.68, 10.07], [-0.92, 3.68, 11.63], [0.92, 5.52, 12.42], [-2.75, 3.68, 14.56], [-0.92, 1.84, 14.56], [2.76, 3.71, 16.7], [0.96, 5.52, 17.59], [-0.78, 2.01, 19.19], [-2.81, 3.7, 19.63], [-3.19, 6.93, 33.17], [-0.94, 6.73, 33.04], [-2.74, 4.92, 32.4], [-1.39, 8.73, 32.03], [-1.49, 6.17, 30.89], [-3.83, 6.28, 30.5], [-1.98, 8.14, 29.8], [-3.28, 4.38, 29.31], [-3.2, 6.91, 28.32], [-0.83, 6.84, 27.83], [-2.66, 5.0, 27.14], [-5.04, 5.07, 26.65], [-1.46, 6.23, 25.68], [-3.81, 6.3, 25.19], [-2.0, 8.12, 24.51], [-3.35, 4.38, 24.01], [-3.25, 6.87, 23.01], [-1.06, 7.11, 22.34], [-2.63, 4.99, 21.91], [-4.72, 5.39, 21.13], [1.7, 2.02, 33.17], [-3.38, 9.19, 33.04], [-5.19, 7.37, 32.4], [3.49, 3.82, 32.03], [-3.94, 8.63, 30.89], [1.05, 1.37, 30.5], [2.9, 3.23, 29.8], [-5.72, 6.84, 29.31], [1.68, 2.0, 28.32], [-3.27, 9.3, 27.83], [-5.1, 7.46, 27.14], [-0.15, 0.16, 26.65], [-3.89, 8.67, 25.68], [1.07, 1.37, 25.16], [2.93, 3.17, 24.44], [-5.72, 6.76, 24.0], [1.63, 1.95, 22.94], [-3.02, 9.06, 22.34], [-5.14, 7.48, 21.9], [3.42, 3.69, 21.95], [-0.74, 4.47, 33.17], [1.5, 4.28, 33.04], [-0.3, 2.46, 32.4], [1.05, 6.28, 32.03], [0.95, 3.72, 30.89], [-1.39, 3.82, 30.5], [0.46, 5.68, 29.8], [-0.83, 1.93, 29.31], [-0.76, 4.46, 28.32], [1.61, 4.39, 27.83], [-0.22, 2.55, 27.14], [-2.59, 2.62, 26.65], [1.0, 3.77, 25.62], [-1.38, 3.84, 25.16], [0.41, 5.71, 24.44], [-0.86, 1.9, 24.03], [-0.81, 4.4, 22.95], [1.46, 4.23, 22.75], [-0.42, 2.36, 21.74], [0.91, 6.19, 21.97]], "relaxed_positions_A": [[-2.75, 5.52, 7.15], [-0.91, 3.68, 7.15], [-0.92, 5.52, 9.33], [-2.75, 3.68, 10.07], [-0.92, 7.36, 11.63], [-2.75, 5.52, 12.42], [-2.75, 7.36, 14.56], [-0.92, 5.52, 14.56], [-0.9, 3.68, 16.71], [-2.71, 5.52, 17.48], [-0.93, 5.48, 19.14], [-2.81, 7.29, 19.9], [-2.75, 9.2, 7.15], [-0.91, 7.36, 7.15], [-4.58, 5.52, 9.33], [-2.75, 7.36, 10.07], [-4.58, 7.36, 11.63], [-2.75, 9.21, 12.42], [-6.41, 7.36, 14.56], [-4.58, 5.52, 14.56], [-0.91, 7.35, 16.68], [-2.82, 9.15, 17.44], [-4.63, 5.46, 18.83], [-6.42, 7.25, 19.65], [0.91, 1.84, 7.15], [-4.58, 7.36, 7.15], [-4.58, 9.2, 9.33], [-6.41, 7.36, 10.07], [2.75, 3.68, 11.63], [0.92, 1.84, 12.42], [0.92, 3.68, 14.56], [-4.58, 9.21, 14.56], [-4.61, 7.33, 16.69], [0.91, 1.87, 17.57], [-4.6, 9.15, 19.14], [1.08, 3.81, 19.95], [0.91, 5.52, 7.15], [2.75, 3.68, 7.15], [-0.92, 1.84, 9.33], [0.91, 3.68, 10.07], [-0.92, 3.68, 11.63], [0.92, 5.52, 12.42], [-2.75, 3.68, 14.56], [-0.92, 1.84, 14.56], [2.75, 3.69, 16.7], [0.95, 5.52, 17.6], [-0.81, 1.98, 19.25], [-2.83, 3.7, 19.69], [-3.18, 6.97, 33.29], [-0.94, 6.77, 33.16], [-2.74, 4.96, 32.52], [-1.39, 8.78, 32.16], [-1.49, 6.22, 31.01], [-3.83, 6.32, 30.62], [-1.98, 8.18, 29.92], [-3.27, 4.43, 29.43], [-3.2, 6.96, 28.44], [-0.82, 6.89, 27.95], [-2.66, 5.05, 27.26], [-5.03, 5.11, 26.77], [-1.45, 6.26, 25.78], [-3.82, 6.34, 25.28], [-2.0, 8.17, 24.61], [-3.34, 4.42, 24.09], [-3.24, 6.92, 23.06], [-1.06, 7.18, 22.41], [-2.6, 5.01, 22.0], [-4.68, 5.45, 21.18], [1.7, 2.06, 33.29], [-3.38, 9.23, 33.16], [-5.18, 7.42, 32.52], [3.5, 3.87, 32.16], [-3.93, 8.67, 31.01], [1.06, 1.41, 30.62], [2.91, 3.27, 29.92], [-5.71, 6.88, 29.43], [1.69, 2.05, 28.44], [-3.27, 9.34, 27.95], [-5.1, 7.5, 27.26], [-0.15, 0.21, 26.77], [-3.89, 8.71, 25.78], [1.08, 1.41, 25.27], [2.93, 3.22, 24.56], [-5.72, 6.82, 24.08], [1.64, 2.02, 23.06], [-2.97, 9.11, 22.39], [-5.14, 7.57, 21.98], [3.41, 3.74, 21.98], [-0.74, 4.52, 33.29], [1.51, 4.32, 33.16], [-0.3, 2.51, 32.52], [1.06, 6.32, 32.16], [0.95, 3.76, 31.01], [-1.39, 3.86, 30.62], [0.47, 5.72, 29.92], [-0.83, 1.97, 29.43], [-0.76, 4.5, 28.44], [1.62, 4.43, 27.95], [-0.21, 2.59, 27.26], [-2.59, 2.66, 26.77], [1.0, 3.8, 25.75], [-1.38, 3.88, 25.27], [0.42, 5.75, 24.56], [-0.86, 1.94, 24.14], [-0.78, 4.45, 23.07], [1.49, 4.29, 22.82], [-0.38, 2.44, 21.88], [0.91, 6.22, 22.02]], "largest_force_eV_per_A": 0.034}, "notes_on_the_results": {"warnings": ["Alone, the slab of ZrSi₂ has rearranged, moving an atom of Si by 1.4 Å. Its bare levels are that slab's, and the work is measured against it."]}, "run_times": ["structure search with the learned potential PET-MAD and D3 (108 atoms): 195 s on 16 vCPUs (AMD EPYC).", "r²SCAN+rVV10 relaxation of a slab in our DFT code, 7 runs (48 to 108 atoms): 25 to 330 s each on 16 vCPUs (AMD EPYC).", "r²SCAN+rVV10 single point of a slab in our DFT code, 7 runs (48 to 108 atoms): 30 to 229 s each on 16 vCPUs (AMD EPYC, Intel Xeon)."]}